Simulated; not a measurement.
{"title": "On bare amorphous HfO₂, NbF₅ converts the oxide: one Hf atom leaves with F ligands, and the rest of the reagent stays", "sort": "conversion", "process": "A model of a step in thermal atomic layer etching. Materials and reagents are varied systematically, so this pair needn't be a known or workable etch.", "surface": "bare amorphous HfO₂. The reacting atom is one of the top Hf atoms, chosen for its low coordination. It starts with 5 O as neighbours.", "notation": "Each energy is that of its equation's right side less the left, so it's negative where energy is released. What isn't in square brackets is a gas.", "series": [{"series": "On oxides, NbF₅ converts the oxide: a metal atom leaves with F ligands, and the rest of the reagent stays", "what_changes": "the surface", "here": "bare amorphous HfO₂"}, {"series": "On bare amorphous HfO₂, a reagent converts the oxide: one Hf atom leaves with F ligands, and the rest of the reagent stays", "what_changes": "the reagent", "here": "NbF₅"}], "method": {"slab": "The slab was cut from a glass that the learned potential PET-MAD-S 1.6 quenched from the melt, and that r²SCAN+rVV10 relaxed to zero stress. Its lower part is held, and carries three split water molecules. That potential placed the water, and annealed the slab, and r²SCAN+rVV10 then chose among several forms. For this record DFT relaxed all but the 49 held atoms of the slab's 93 (Hf₂₈H₆O₅₉), in a periodic cell of 11.05 by 10.82 Å at 92° (1.19 nm²) that is 30 Å high.", "dft": "Plane-wave PAW DFT in our DFT code, with a cutoff of 570 eV (around which the plane waves fade out), the Γ point alone, Gaussian smearing of 0.02 eV and a dipole correction. Each gas is one molecule in a box, at the same cutoff. Structures were converged on r²SCAN+rVV10's own forces, to 0.03 eV/Å unless a doubt says otherwise, by our optimiser, in which a learned potential only chooses the next point. Each energy is then a single point with a search for lower electronic states, magnetic ones included. The values in HSE06-D3(BJ), rev-vdW-DF2, RPBE and ωB97M-V are such single points on r²SCAN+rVV10's structures, and not those methods' own minima or saddles. RPBE has no dispersion term, so can put a state that dispersion binds, as it does a large adsorbed molecule, far too high.", "search": "Each changed surface was searched with the potential PET-MAD-S 1.6, learned from r²SCAN without spin, with D3(BJ) added, in 480 relaxations from random starts, short hot dynamics, ligands placed anew and hops of anions. Only forms in which every ligand is whole and bonded to some metal atom or the new centre, and no other metal atom has moved by over 1.6 Å, were counted. Those counts include a deeper search, from new starts and with more moves of anions, for the surface with 1 Nb in place of its Hf atom, and 1 F adsorbed. Molecules' shapes and spins were searched with the learned potential OrbMol-v2. DFT relaxed the lowest one or few of each, and its own lowest is given. A lower form may exist."}, "known_errors": ["This sort of step hasn't been checked against measurements on surfaces.", "A search with twice the effort and another seed led DFT to a form of one of the changed surfaces over 0.1 eV lower in 11 of 46 repeated cases (by up to 1.33 eV). Those repeats were made without any deeper search. On halides, slabs with 1.5 to 2.1 times the atoms changed 12 cases' energies by 0.076 eV on average (2.1% of their mean size), and by at most 0.22. VASP, on the same structures and where it found the same total moments, changed 26 cases' energies by 0.035 eV on average (1.3% of their mean size), and by at most 0.18. A finer k-mesh changed 24 cases' energies by 0.007 eV on average (0.2% of their mean size), and by at most 0.08.", "With two or more ligands on the atom, one search alone can miss a far lower form. ", "Molecules and crystals passed our check of the changes between like cases, against measured or tabulated enthalpies, which include the vibrations that these energies lack. r²SCAN+rVV10's mean errors, with their shares of the enthalpies' mean size, were 0.17 eV (5%) for 19 sublimations of halides, 0.10 eV (9%) for 13 gaseous dimers and adducts, 0.31 eV (33%) for 9 gas reactions that each exchange two to four F for Cl (half of it from InF₃ alone) and 0.33 eV (35%) for 4 reactions that form gaseous acetylacetonates. In the first two groups its values mostly lie above the enthalpies. On r²SCAN+rVV10's structures the four shares were 4, 8, 50 and 52% in HSE06-D3(BJ); 11, 10, 39 and 46% in rev-vdW-DF2; 43, 42, 41 and 53% in RPBE; 4, 5, 35 and 24% in ωB97M-V.", "Energies are electronic ones, extrapolated to no smearing, with no zero-point, thermal or entropy terms and no spin–orbit coupling. They hold for this slab and coverage, and the slab's size wasn't varied for this case.", "These are differences between minima. No barrier was calculated, nor any decomposition of the ligands, and each gas is the one written molecule, though some would condense or form larger ones.", "A conversion counts from the free reagent and the bare surface, so it includes the binding of all that stays. The merely adsorbed reagent may lie far lower, so a negative value doesn't show that the oxide is etched."], "doubts": ["This is one patch of 1.2 nm² of one glass, whose sites differ from each other and from other patches'."], "values": [{"quantity": "energy of the conversion", "definition": "[the starting surface] + NbF₅ → [the surface with 1 Nb in place of its Hf atom, and 1 F adsorbed] + HfF₄", "eV": {"r²SCAN+rVV10": -1.2, "HSE06-D3(BJ)": -1.38, "rev-vdW-DF2": -1.17, "RPBE": -1.05, "ωB97M-V": -1.31}, "agreement": "The 4 methods with dispersion agree on the sign, and span 0.21 eV, or 17% of r²SCAN+rVV10's value. RPBE, without dispersion, has the same sign as r²SCAN+rVV10."}], "notes": ["In the converted surface, 1 of the surface's own O has changed site. That state's energy includes this, on which the methods can differ much."], "states": {"about": "All of these are r²SCAN+rVV10's, unless a key names another method. An atom's number is its place in the cell, and a bonded neighbour is any atom within about 1.3 times the sum of the covalent radii. A slab's gap and edges are those of the whole thin slab at its k-points, surface states and underside included, so they aren't the material's own. Where a molecule has no bound empty level, its LUMO is a state of its box. The dipole is the whole cell's, and is positive where its positive end is on top. Numbers differ from state to state. Positions are those of the reacting atom, its ligands and their bonded neighbours, or of the atoms around a vacancy, with the vacuum along +z.", "each": [{"state": "the starting surface", "formula": "Hf₂₈H₆O₅₉", "bonded_neighbours_Å": {"Hf84": "O68 2.01, O83 2.01, O54 2.02, O81 2.06, O78 2.22"}, "bonds_that_tie_it_to_the_surface_Å": {"Hf84": [2.01, 2.01, 2.02, 2.06, 2.22]}, "bader_charges_e": {"Hf84": 2.67}, "gap_eV": {"r²SCAN+rVV10": 4.29, "HSE06-D3(BJ)": 5.35}, "band_edges_from_the_vacuum_eV": {"r²SCAN+rVV10": {"highest_filled": -7.09, "lowest_empty": -2.8}, "HSE06-D3(BJ)": {"highest_filled": -7.79, "lowest_empty": -2.43}}, "dipole_e_Å": -0.37, "positions_Å": "O54 0.50 6.81 13.90; O68 3.05 8.14 14.26; O78 0.85 4.96 15.83; O81 3.36 5.31 15.56; O83 0.99 8.44 15.93; Hf84 1.97 6.80 15.29"}, {"state": "NbF₅", "formula": "NbF₅", "bonded_neighbours_Å": {"Nb1": "F4 1.84, F6 1.84, F5 1.84, F3 1.87, F2 1.87"}, "bader_charges_e": {"Nb1": 3.08, "F6": -0.6}}, {"state": "the surface with 1 Nb in place of its Hf atom, and 1 F adsorbed", "formula": "Hf₂₇NbH₆O₅₉F", "other_starts_relaxed_by_dft_lie_higher_by_eV": [0.44, 0.45, 0.45, 0.46], "bonded_neighbours_Å": {"Nb93": "O81 1.69, O51 2.01, O68 2.04, O83 2.16, O78 2.16, O54 2.44"}, "bonds_that_tie_it_to_the_surface_Å": {"Nb93": [2.01, 2.04, 2.16, 2.16, 2.44]}, "ligands'_bonds_to_metal_atoms_Å": ["F: F94–Hf64 2.18, F94–Hf74 2.15"], "bader_charges_e": {"Nb93": 2.75, "F94": -0.78}, "gap_eV": {"r²SCAN+rVV10": 3.52, "HSE06-D3(BJ)": 4.69}, "band_edges_from_the_vacuum_eV": {"r²SCAN+rVV10": {"highest_filled": -7.32, "lowest_empty": -3.8}, "HSE06-D3(BJ)": {"highest_filled": -8.03, "lowest_empty": -3.34}}, "dipole_e_Å": -0.54, "positions_Å": "O51 3.48 5.30 15.02; O54 0.43 6.87 13.90; Hf64 2.28 10.07 14.76; O68 3.11 8.11 14.28; Hf74 4.68 12.10 16.16; O78 1.04 4.99 15.81; O81 2.88 7.03 17.09; O83 1.07 8.59 15.77; Nb93 2.23 6.78 15.55; F94 3.08 10.76 16.67"}, {"state": "HfF₄", "formula": "HfF₄", "bonded_neighbours_Å": {"Hf1": "F5 1.89, F2 1.89, F4 1.89, F3 1.89"}, "bader_charges_e": {"Hf1": 2.78, "F2": -0.69, "F3": -0.69, "F4": -0.69, "F5": -0.69}, "homo_lumo_gap_eV": {"r²SCAN+rVV10": 9.38, "HSE06-D3(BJ)": 10.48}, "positions_Å": "Hf1 7.72 7.95 7.55; F2 6.52 6.53 7.22; F3 7.17 9.48 6.59; F4 7.73 8.34 9.40; F5 9.46 7.45 7.01"}]}, "run_times": ["r²SCAN+rVV10 relaxation in our DFT code, with the learned potential PET-MAD choosing the steps, 6 runs (93 to 94 atoms): 36 to 117 s each on 16 vCPUs (AMD EPYC, Intel Xeon 6975P-C).", "r²SCAN+rVV10 single point in our DFT code, with a search for lower electronic states, 6 runs (93 to 94 atoms): 96 to 234 s each on 16 vCPUs (AMD EPYC, Intel Xeon 6975P-C).", "search for low forms with the learned potential PET-MAD and D3(BJ), 4 runs (94 to 96 atoms): 1,142 to 3,029 s each on 16 vCPUs (AMD EPYC, Intel Xeon).", "search for low forms with the learned potential PET-MAD and D3(BJ) (93 atoms): 1,671 s on 32 vCPUs (AMD EPYC).", "rev-vdW-DF2 single point in our DFT code, with a search for lower electronic states, 2 runs (93 to 94 atoms): 45 to 66 s each on 16 vCPUs (AMD EPYC, AMD EPYC 9R45).", "RPBE single point in our DFT code, with a search for lower electronic states, 2 runs (93 to 94 atoms): 38 to 77 s each on 16 vCPUs (AMD EPYC, Intel Xeon 6975P-C).", "HSE06-D3(BJ) single point in our DFT code, with a search for lower electronic states (93 atoms): 17 s on one H200.", "ωB97M-V single point in our DFT code, with a search for lower electronic states (93 atoms): 49 s on one H200.", "search for a molecule's low forms with the learned potential OrbMol-v2, 2 runs (5 to 6 atoms): 16 s each on 8 vCPUs (AMD EPYC, Intel Xeon).", "r²SCAN+rVV10 relaxation of a molecule in our DFT code, with the learned potential OrbMol-v2 choosing the steps, 2 runs (5 to 6 atoms): 16 to 21 s each on 16 vCPUs (AMD EPYC).", "r²SCAN+rVV10 single point of a molecule in our DFT code, with a search for lower electronic states, 2 runs (5 to 6 atoms): 39 to 57 s each on 8 vCPUs (AMD EPYC).", "rev-vdW-DF2 single point of a molecule in our DFT code, with a search for lower electronic states, 2 runs (5 to 6 atoms): 20 to 22 s each on 8 vCPUs (AMD EPYC).", "RPBE single point of a molecule in our DFT code, with a search for lower electronic states, 2 runs (5 to 6 atoms): 11 s each on 8 vCPUs (AMD EPYC).", "HSE06-D3(BJ) single point of a molecule in our DFT code, with a search for lower electronic states, 2 runs (5 to 6 atoms): 11 to 12 s each on one H200.", "ωB97M-V single point of a molecule in our DFT code, with a search for lower electronic states (6 atoms): 12 s on one H200.", "HSE06-D3(BJ) single point in our DFT code, with a search for lower electronic states (94 atoms): 1,296 s on 16 vCPUs (Intel Xeon).", "ωB97M-V single point in our DFT code, with a search for lower electronic states (94 atoms): 2,081 s on 16 vCPUs (AMD EPYC).", "ωB97M-V single point of a molecule in our DFT code, with a search for lower electronic states (5 atoms): 17 s on one H100."]}